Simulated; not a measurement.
{"formula": "Ni(PF6)2", "space_group": "P-1", "property": "magnetic ground state among collinear orders", "method": {"name": "r²SCAN+U+rVV10 (U = 2.4 eV on Ni)", "program": "dft", "known_error": "On oxides and halides with a U in our tests, it told rightly whether a magnet has a net moment or is an antiferromagnet in 158 of 184, missed measured ordered moments by 0.3 μB on average, and gave an order to 10 of 11 that really have none. Its competing phases and elements may have used any of our builds. Put on one zero, their energies agreed within 0.13 meV per atom in nine of ten, but about one magnetic run in fifty ended in another state."}, "notes": ["The moments are spins alone, and a site's is that within a sphere whose radius is about 0.4 of its atom's shortest bond.", "In our tests on five chlorides and bromides, the gap in r²SCAN with a U was up to 1.5 eV too narrow. We have tested no fluoride, whose gap may be several eV too narrow."], "caution": "Some of these results are doubtful; see the notes after them.", "structure": {"cell": {"a": 4.675, "b": 5.018, "c": 8.135, "alpha": 74.59, "beta": 89.91, "gamma": 62.23}, "sites": [["Ni", "1a", 0, 0, 0], ["P", "2i", 0.2583, 0.5056, 0.7413], ["F", "2i", 0.0077, 0.2834, 0.4186], ["F", "2i", 0.0104, 0.7149, 0.8636], ["F", "2i", 0.0817, 0.2761, 0.7972], ["F", "2i", 0.4258, 0.7177, 0.7156], ["F", "2i", 0.4863, 0.7272, 0.0691], ["F", "2i", 0.4998, 0.7264, 0.3511]], "relaxed_in": "r²SCAN+U+rVV10 (U = 2.4 eV on Ni)", "starting_structure": "a guess, made by putting other elements into a known structure and scaling its cell"}, "values": {"magnetic_order": "ferromagnetic", "kind_of_order_is_decided_in_this_method": false, "net_moment_μB_per_formula_unit": 2.0, "magnetisation_T": 0.14, "site_moments_μB": {"Ni": 1.78}, "list_of_orders": [{"order": "spins opposed in none of the Ni–Ni pairs at 4.67 Å, all at 5.02 Å and none at 8.13 Å", "energy_meV_per_magnetic_atom": -0.2}, {"order": "spins opposed in none of the Ni–Ni pairs at 4.67 Å, all at 5.02 Å and all at 8.13 Å", "energy_meV_per_magnetic_atom": -0.2}, {"order": "spins opposed in all of the Ni–Ni pairs at 4.67 Å, half at 5.02 Å and none at 8.13 Å", "energy_meV_per_magnetic_atom": -0.1}, {"order": "spins opposed in all of the Ni–Ni pairs at 4.67 Å, half at 5.02 Å and all at 8.13 Å", "energy_meV_per_magnetic_atom": -0.1}, {"order": "parallel spins", "energy_meV_per_magnetic_atom": 0}]}, "ground_state": {"method": "r²SCAN+U+rVV10", "program": "dft", "energy_above_hull_meV_per_atom": 21}, "notes_on_the_results": {"notes": ["By their coarse meshes of k-points, the list's energies can be several meV off.", "The lowest orders that were compared lie within 1 meV per magnetic atom of each other, so in this method the crystal would order only below about 10 K, if at all, unless other pairs of spins couple more strongly.", "The magnetic order is undecided, since the lowest states are too close to rank with confidence. One of them has opposed spins and no net moment, and the values are for another.", "No state is clearly lower than this one, of those found from nine collinear starts. The list's distances and energies, per Ni, are from rougher runs with fewer k-points, on the structure relaxed from parallel spins. With the full k-points, and relaxed only where that promised a gain, the best other state lies 0.2 meV per Ni lower. That is so slight that parallel spins are shown by convention. The gap depends on the order: in r²SCAN+U+rVV10 and on the same k-points, another state, with opposed spins and no net moment, has a gap that is 0.08 eV wider. The list leaves out further states, from 0.0 up."]}}